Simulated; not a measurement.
{"formula": "Tb2SnS5", "space_group": "Pbam", "property": "Seebeck coefficient against doping and temperature", "of": {"carriers": "holes"}, "method": {"name": "Boltzmann equation at a constant relaxation time, on HSE06's bands without spin–orbit coupling, as our own script fitted them to its levels and r²SCAN's", "program": "Our DFT code and BoltzTraP2 26.3.1", "known_error": "In our tests on 16 doped crystals with gaps under 1 eV in r²SCAN, it missed 66 measured coefficients by 20 μV/K in the median, and nine in ten by under 70. Those tests were with spin–orbit coupling."}, "notes": ["BoltzTraP2 interpolated the bands from 155 k-points that symmetry leaves distinct, and misses further points near the edges by about 2 meV.", "Each mass is that of one parabolic band with as many holes and the same conductivity or Seebeck coefficient. Those are of the holes alone, and count the undoped crystal's own among them.", "The values without an axis are for grains of all orientations side by side.", "While one sign of carrier conducts, the coefficient depends on how the relaxation time changes with energy, and not on its length. The second set of values has scattering in proportion to the density of states, which in doped crystals missed measurements by more, nearly always falling short, and sometimes had the wrong sign.", "The highest power factor is sought among the dopings of 10¹⁷ to 10²¹ per cm³ that give the coefficient the carriers' own sign, and leave the Fermi level within 0.5 eV of the gap.", "Doping only moves the Fermi level in the static crystal's bands, which is crude at 10²¹ per cm³. Phonon drag and polarons are left out, and whether the crystal can be so doped or so heated isn't calculated.", "The remaining notes are on the crystal's structure and ground state.", "Tb is calculated as trivalent, with its 4f electrons held in the core, so their moment and levels are left out. Its PAW file is pslibrary's, regenerated with an added f projector that was set by agreement with VASP.", "The ground state's values with spin–orbit coupling are our DFT code's without it, plus the changes that VASP finds in r²SCAN, since our DFT code can't add it with our PAW files that hold 4f electrons in the core."], "caution": "Some of these results are doubtful; see the notes after them.", "values": {"net_doping_per_cm3": [1e+18, 1e+19, 1e+20, 1e+21], "seebeck_coefficient_microvolt_per_K": {"300 K": [542, 346, 166, 66], "600 K": [660, 463, 272, 117], "900 K": [272, 520, 332, 153]}, "seebeck_coefficient_with_scattering_by_density_of_states_microvolt_per_K": {"300 K": [476, 280, 102, -27], "600 K": [573, 380, 188, 37], "900 K": [-476, 360, 254, 91]}, "seebeck_coefficient_by_axis_microvolt_per_K": {"a": {"300 K": [541, 344, 160, 40], "600 K": [642, 444, 251, 90], "900 K": [524, 500, 306, 127]}, "b": {"300 K": [544, 348, 169, 54], "600 K": [651, 454, 261, 92], "900 K": [21, 495, 313, 130]}, "c": {"300 K": [545, 349, 176, 113], "600 K": [703, 506, 318, 164], "900 K": [191, 561, 376, 191]}}, "conductivity_over_relaxation_time_1e18_per_ohm_m_s": {"300 K": [0.03, 0.29, 2.7, 14], "600 K": [0.019, 0.19, 1.8, 12], "900 K": [0.021, 0.13, 1.3, 10]}, "conductivity_over_relaxation_time_by_axis_1e18_per_ohm_m_s": {"a": {"300 K": [0.051, 0.5, 4.6, 20], "600 K": [0.03, 0.29, 2.7, 16], "900 K": [0.023, 0.19, 1.8, 13]}, "b": {"300 K": [0.018, 0.18, 1.7, 9.2], "600 K": [0.011, 0.11, 1.1, 6.8], "900 K": [0.016, 0.077, 0.73, 5.4]}, "c": {"300 K": [0.02, 0.2, 1.8, 13], "600 K": [0.015, 0.15, 1.5, 13], "900 K": [0.023, 0.13, 1.3, 12]}}, "undoped_seebeck_coefficient_microvolt_per_K": {"600 K": -551, "900 K": -428}, "undoped_seebeck_coefficient_with_scattering_by_density_of_states_microvolt_per_K": {"600 K": -775, "900 K": -518}, "undoped_seebeck_coefficient_by_axis_microvolt_per_K": {"a": {"600 K": -53, "900 K": -158}, "b": {"600 K": -688, "900 K": -517}, "c": {"600 K": -670, "900 K": -469}}, "undoped_conductivity_over_relaxation_time_1e18_per_ohm_m_s": {"600 K": 0.00073, "900 K": 0.028}, "undoped_conductivity_over_relaxation_time_by_axis_1e18_per_ohm_m_s": {"a": {"600 K": 0.00044, "900 K": 0.016}, "b": {"600 K": 0.00078, "900 K": 0.031}, "c": {"600 K": 0.00096, "900 K": 0.038}}, "undoped_carriers_of_each_sign_per_cm3": {"600 K": 6200000000000000.0, "900 K": 2.7e+17}, "fermi_level_below_the_valence_band_top_eV": {"300 K": [-0.1, -0.04, 0.03, 0.15], "600 K": [-0.27, -0.15, -0.03, 0.12], "900 K": [-0.47, -0.3, -0.12, 0.09]}, "conductivity_mass_in_electron_masses": {"300 K": [0.95, 0.96, 1.0, 2.0], "600 K": [1.5, 1.5, 1.6, 2.4], "900 K": [2.1, 2.1, 2.2, 2.8]}, "seebeck_mass_in_electron_masses": {"300 K": [1.5, 1.5, 1.5, 2.2], "600 K": [1.8, 1.8, 1.9, 2.2], "900 K": [2.0, 2.0, 2.0, 2.1]}, "highest_power_factor_over_relaxation_time_1e10_W_per_m_K2_s": {"300 K": 7.5, "600 K": 18, "900 K": 24}, "doping_at_that_power_factor_per_cm3": {"300 K": 1e+20, "600 K": 5e+20, "900 K": 8e+20}, "seebeck_coefficient_at_that_power_factor_microvolt_per_K": {"300 K": 146, "600 K": 157, "900 K": 172}, "gap_of_these_bands_eV": 0.93}, "structure": {"cell": {"a": 7.758, "b": 11.346, "c": 3.809}, "sites": [["Tb", "4g", 0.0277, 0.3268, 0], ["Sn", "2b", 0, 0, 0.5], ["S", "2d", 0, 0.5, 0.5], ["S", "4g", 0.1686, 0.0964, 0], ["S", "4h", 0.1765, 0.806, 0.5]], "relaxed_in": "r²SCAN", "starting_structure": "a measured one from the Crystallography Open Database"}, "ground_state": {"method": "r²SCAN", "program": "our DFT code", "energy_above_hull_meV_per_atom": 8, "magnetic_order_without_4f_moments": "none"}, "notes_on_the_results": {"notes": ["The bands are r²SCAN's, corrected by a fit to HSE06's own levels at 54 k-points. Near the edges the fit misses a point that is left out of it by about 3 meV, on average.", "The bands have a gap of 0.93 eV, against a gap of 0.47 eV in r²SCAN. The 4f electrons of Tb are held in the core. That leaves out their moments, which would scatter the carriers, and their levels, which may lie in the gap and trap them.", "Within 0.3 eV of their top, the valence bands have maxima at a point near k = (0, 0, 0.11) (2 valleys) and at the zone-boundary point k = (0.5, 0.5, 0) (one valley, shared by 2 bands, 0.13 eV lower). Here k is in the reciprocal axes of the conventional cell. Valleys with a barrier of under 15 meV between them count as one.", "These bands leave out spin–orbit coupling, which our DFT code can't give with the PAW files that we made to hold 4f in the core. It would change the coefficient wherever it splits or moves a band's edge. In VASP's r²SCAN, the bands have a gap of 0.46 eV with it, and a gap of 0.46 eV without.", "The undoped crystal's own electrons and holes change the coefficient by 10 μV/K or more up to 10¹⁸ per cm³ at 900 K, and the second set's often at heavier doping and lower temperature too. Those values hang on the gap, and on giving electrons and holes the same relaxation time.", "The undoped values hang on the gap, and the coefficient above all on the assumption that electrons and holes have the same relaxation time. At 600 K they hold only for a perfect crystal, since a real one's defects can outnumber so few carriers. At 300 K the gap is too wide for the sums to give them.", "The remaining notes are on the crystal's structure and ground state.", "In r²SCAN, a gap as narrow as this crystal's is often half the real one, or less."]}, "run_times": {"this_property": ["Our DFT code, r²SCAN single point with band energies, 3 runs (16 atoms, 60 k-points): from 15 s (bands at 30 k-points) to 24 s (bands at 110 k-points) on 16 vCPUs (Intel Xeon), summing to 54 s.", "Our DFT code, r²SCAN single point with band energies, 2 runs (16 atoms, 60 k-points): 17 s (bands at 6 k-points) and 27 s (bands at 9 k-points) on 4 vCPUs (Intel Xeon).", "Gaussian-process model of a hybrid's correction to the bands, 3 runs: 2 to 3 s each on 4 vCPUs (Intel Xeon), summing to 8 s.", "Our DFT code, HSE06 single point with band energies, 2 runs (16 atoms, 20 k-points, light settings): 2.8 min (bands at 20 k-points) and 7.8 min (bands at 25 k-points) on 16 vCPUs.", "BoltzTraP2, band interpolation and Boltzmann transport (16 atoms, 9 bands, 155 irreducible k-points): 5 s on 4 vCPUs (Intel Xeon).", "BoltzTraP2, band interpolation and search for valleys (16 atoms, 9 bands, 155 irreducible k-points): 3 s on 4 vCPUs (Intel Xeon).", "Together these used 3.1 vCPU-hours."]}}